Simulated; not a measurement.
{"formula": "LuMoO4Cl", "space_group": "P-1", "property": "effective masses", "method": {"name": "r²SCAN without spin–orbit coupling or phonons, as the bare bands' conductivity masses, averaged over each edge's carriers at 300 K", "program": "The DFT code and BoltzTraP2 26.3.1", "known_error": "In our tests against HSE06 with spin–orbit coupling, r²SCAN's mean masses were 8% off for the electrons of 12 semiconductors and 13% off for the holes of nine, which were mostly too light."}, "notes": ["A carrier's mass is the harmonic mean over directions.", "The distance to the next band is the least at one k-point, among the states within 0.1 eV of the edge.", "r²SCAN puts lutetium's filled 4f level too high, so it may form the valence top here or mix into it, where a real crystal's doesn't.", "Values are capped at 50 mₑ. A heavier mass is only rough, and the interpolation's noise can make it far too light.", "Coordinates of k are in the reciprocal axes of the conventional cell.", "The remaining notes are on the crystal's structure and ground state.", "In a wide-gap oxide of Ti, V, Nb, Ta, Mo or W, the gap in r²SCAN is typically 0 to 15% below the measured edge of absorption, by our tests."], "structure": {"cell": {"a": 5.879, "b": 6.468, "c": 6.848, "alpha": 73.78, "beta": 77.56, "gamma": 70.9}, "sites": [["Lu", "2i", 0.2414, 0.2, 0.3693], ["Mo", "2i", 0.3799, 0.3554, 0.7667], ["O", "2i", 0.0941, 0.5207, 0.6954], ["O", "2i", 0.3537, 0.2483, 0.0318], ["O", "2i", 0.4206, 0.4774, 0.3011], ["O", "2i", 0.4789, 0.1325, 0.6281], ["Cl", "2i", 0.007, 0.0282, 0.7297]], "relaxed_in": "r²SCAN", "starting_structure": "a calculated one from the Materials Project"}, "values": {"electron_mass_mₑ": 2.0, "electron_masses_by_direction_mₑ": {"at 18° from [1−1−1]": 1.4, "at 18° from [1−11]": 2.2, "at 21° from [11−1]": 2.7}, "electron_density_of_states_mass_mₑ": 1.9, "effective_density_of_conduction_states_at_300_K_per_cm3": 6.8e+19, "conduction_bottom_at": "zone-boundary point k = (0, 0, 0.5)", "distance_to_the_next_conduction_band_eV": 0.24, "hole_mass_mₑ": 1.9, "hole_masses_by_direction_mₑ": {"along c": 0.66, "normal to the bc plane": 30, "at 16° from b": "over 50"}, "hole_density_of_states_mass_mₑ": 5.8, "effective_density_of_valence_states_at_300_K_per_cm3": 3.5e+20, "valence_top_at": "zone-boundary point k = (0, 0.5, 0)", "distance_to_the_next_valence_band_eV": 0.12}, "ground_state": {"method": "r²SCAN", "program": "dft", "energy_above_hull_meV_per_atom": 0, "magnetic_order": "none"}, "notes_on_the_results": {"notes": ["Holes, whose edge lies at the zone-boundary point k = (0, 0.5, 0): 0.66 mₑ along c, 30.2 normal to the bc plane and 58 at 16° from b, with a harmonic mean of 1.92. Their density-of-states mass, with all bands and valleys, is 5.80 mₑ. At the edge's own wavevector, the next band lies 0.37 eV lower. Among the states within 0.1 eV of the edge, that vertical distance falls to about 0.12 eV."]}, "run_times": {"this_property": ["r²SCAN single point with band energies, 5 runs (14 atoms, 48 k-points): from 12 s (bands at 303 k-points) to 21 s (bands at 320 k-points) on 16 vCPUs (AMD EPYC), summing to 81 s.", "BoltzTraP2, band interpolation and Boltzmann transport (14 atoms, 6 bands, 659 irreducible k-points): 9 s on 4 vCPUs (AMD EPYC).", "Together these used 22 vCPU-minutes."]}}